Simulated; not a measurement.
{"series": "Hyperfine couplings: added H atoms in amorphous In–Ga–Zn oxide (In:Ga:Zn = 3:1:2)", "what_changes": "the site", "about": "These values are gathered from the members' own records, and the series may have further members that aren't given here. A pair of members is compared in the methods that have both. The methods disagree on it if two put it in opposite orders, each by more than any stated margin, and it's otherwise too close to tell if one is within that margin. Signs are counted likewise. A percentage is null where the mean size is within the margin. Agreement between methods doesn't show that they're right.", "quantities": [{"quantity": "the standard deviation of the whole ESR pattern at charge 0 (with a neutral H atom or a hole on O), in mT", "methods_and_checks": ["Plane-wave PAW DFT in VASP 6.6.1, with the potentials In_d, Ga_d_GW, Zn, O and H, at 450 eV, in a periodic amorphous cell of about 72 metal atoms, made self-consistent at the one k-point (¼, ¼, ¼). Each run begins with a rough one in PBEsol, which in a charged cell gives a BRMIX warning, as it starts from neutral atoms. Every run is a single point at a structure that r²SCAN relaxed in our DFT code, in a cell that a learned potential had quenched. A defect's structure is a minimum from a search about one site. It needn't be the lowest there, nor its charge the stable one. The cell has one defect for about 100 O, and a uniform background cancels any charge. Its O are matched to the perfect film's by the least movement, which also names any vacant site, and a distance from the defect is from the nearest of that site and its H. r²SCAN and LAK are meta-GGAs, and HSE06 is a screened hybrid. A hyperfine coupling, as ESR or ENDOR sees it, is between the cell's one unpaired electron and a nucleus, with the atoms at rest, scalar relativity and no spin–orbit coupling. It has an isotropic (Fermi contact) part and a dipolar one, and its principal values include both. The core's polarisation is included for O, and left out for the metals. The nuclear g-factors are 5.586 for ¹H, −0.758 for ¹⁷O, 1.231 for ¹¹⁵In, 1.344 for ⁶⁹Ga and 0.350 for ⁶⁷Zn, from PySCF's table. An atom's spin is that within its own sphere, so the atoms' spins add up to less than one, and H's small sphere holds only about 37% of a neutral H atom's. The spread is the share of the atoms over which the spin lies, by the participation ratio of their spins' sizes. The pattern's standard deviation is that in field of all the ESR lines together, resolved splittings included, from the couplings of all the cell's In, Ga and H, taken as those isotopes, over all directions, at a g of 2 and in a much greater field. It isn't one line's width, and where one nucleus gives most of it, ESR may see separate lines. In, Ga and Zn count as bonded to O within 2.65, 2.35 and 2.5 Å, and to H within 2.45, 2.2 and 2.25, and H to O within 1.3. Such a form is almost never the stable one, and many sites have none. Of about 2,100, 99% lay over the mean of the two neighbouring charges in HSE06, and a neutral H atom by 1.7 to 3.2 eV. In eight small radicals in r²SCAN, each element's largest principal values were on average within 3% of those of PySCF with all electrons. In another, whose spin lies in a p orbital of O, r²SCAN's isotropic part there was 50% too large, and HSE06's 4%. At a Zn with spin in its d shell, the core's term that is left out can exceed the isotropic coupling. In six defects' cells in r²SCAN, four k-points moved the largest isotropic coupling by at most 3%, though in three the gap closed, so a larger cell, which wasn't tried, might not hold the electron so. LAK's and HSE06's values are at r²SCAN's structure, and would differ at their own. No second code has repeated a film. Against the largest principal values at ten nuclei, of interstitial Zn in ZnSe, H in CaF₂, muonium in MgO and the radicals ZnH, GaO and InO, HSE06's median miss was 5%, with eight within 30%, which passes our bars of 15% and three quarters. r²SCAN's was 5%, and LAK's 6%. But the only Ga and In among them, in GaO and InO, were 46 and 68% too small in HSE06, 30 and 44% in r²SCAN, and 10 and 12% in LAK. We found no measured coupling of a vacancy, or in a film."], "members": [{"member": "cell 1, site 120", "note": "Its form relaxes to another structure in HSE06, and ionises.", "r²SCAN": 24.7, "LAK": 24.2, "HSE06": 25.0}, {"member": "cell 1, site 99", "note": "Its form relaxes to another structure in HSE06, and ionises.", "r²SCAN": 31.8, "LAK": 30.7, "HSE06": 30.8}, {"member": "cell 2, site 140", "note": "Its form relaxes to another structure in HSE06, and ionises."}, {"member": "cell 2, site 148", "note": "Its form relaxes to another structure in HSE06, and ionises.", "r²SCAN": 15.3, "LAK": 15.1, "HSE06": 20.8}, {"member": "cell 4, site 103", "note": "Its form relaxes to another structure in HSE06, and ionises.", "r²SCAN": 16.0, "LAK": 16.2, "HSE06": 17.3}, {"member": "cell 5, site 79", "note": "Its form relaxes to another structure in HSE06, and ionises."}, {"member": "cell 6, site 90", "note": "Its form relaxes to another structure in HSE06, and ionises.", "LAK": 25.0, "HSE06": 37.7}, {"member": "cell 7, site 147", "note": "Its form relaxes to another structure in HSE06, and ionises."}, {"member": "cell 7, site 76", "note": "Its form relaxes to another structure in HSE06, and ionises.", "r²SCAN": 12.9, "LAK": 13.6, "HSE06": 14.2}]}, {"quantity": "¹H's isotropic coupling at an H that isn't a hydroxyl's at charge 0 (with a neutral H atom or a hole on O), in MHz", "methods_and_checks": ["Plane-wave PAW DFT in VASP 6.6.1, with the potentials In_d, Ga_d_GW, Zn, O and H, at 450 eV, in a periodic amorphous cell of about 72 metal atoms, made self-consistent at the one k-point (¼, ¼, ¼). Each run begins with a rough one in PBEsol, which in a charged cell gives a BRMIX warning, as it starts from neutral atoms. Every run is a single point at a structure that r²SCAN relaxed in our DFT code, in a cell that a learned potential had quenched. A defect's structure is a minimum from a search about one site. It needn't be the lowest there, nor its charge the stable one. The cell has one defect for about 100 O, and a uniform background cancels any charge. Its O are matched to the perfect film's by the least movement, which also names any vacant site, and a distance from the defect is from the nearest of that site and its H. r²SCAN and LAK are meta-GGAs, and HSE06 is a screened hybrid. A hyperfine coupling, as ESR or ENDOR sees it, is between the cell's one unpaired electron and a nucleus, with the atoms at rest, scalar relativity and no spin–orbit coupling. It has an isotropic (Fermi contact) part and a dipolar one, and its principal values include both. The core's polarisation is included for O, and left out for the metals. The nuclear g-factors are 5.586 for ¹H, −0.758 for ¹⁷O, 1.231 for ¹¹⁵In, 1.344 for ⁶⁹Ga and 0.350 for ⁶⁷Zn, from PySCF's table. An atom's spin is that within its own sphere, so the atoms' spins add up to less than one, and H's small sphere holds only about 37% of a neutral H atom's. The spread is the share of the atoms over which the spin lies, by the participation ratio of their spins' sizes. The pattern's standard deviation is that in field of all the ESR lines together, resolved splittings included, from the couplings of all the cell's In, Ga and H, taken as those isotopes, over all directions, at a g of 2 and in a much greater field. It isn't one line's width, and where one nucleus gives most of it, ESR may see separate lines. In, Ga and Zn count as bonded to O within 2.65, 2.35 and 2.5 Å, and to H within 2.45, 2.2 and 2.25, and H to O within 1.3. Such a form is almost never the stable one, and many sites have none. Of about 2,100, 99% lay over the mean of the two neighbouring charges in HSE06, and a neutral H atom by 1.7 to 3.2 eV. In eight small radicals in r²SCAN, each element's largest principal values were on average within 3% of those of PySCF with all electrons. In another, whose spin lies in a p orbital of O, r²SCAN's isotropic part there was 50% too large, and HSE06's 4%. At a Zn with spin in its d shell, the core's term that is left out can exceed the isotropic coupling. In six defects' cells in r²SCAN, four k-points moved the largest isotropic coupling by at most 3%, though in three the gap closed, so a larger cell, which wasn't tried, might not hold the electron so. LAK's and HSE06's values are at r²SCAN's structure, and would differ at their own. No second code has repeated a film. Against the largest principal values at ten nuclei, of interstitial Zn in ZnSe, H in CaF₂, muonium in MgO and the radicals ZnH, GaO and InO, HSE06's median miss was 5%, with eight within 30%, which passes our bars of 15% and three quarters. r²SCAN's was 5%, and LAK's 6%. But the only Ga and In among them, in GaO and InO, were 46 and 68% too small in HSE06, 30 and 44% in r²SCAN, and 10 and 12% in LAK. We found no measured coupling of a vacancy, or in a film."], "members": [{"note": "Its form relaxes to another structure in HSE06, and ionises.", "r²SCAN": 1025.0, "LAK": 1016.0, "HSE06": 1072.0}, {"note": "Its form relaxes to another structure in HSE06, and ionises.", "r²SCAN": 1289.0, "LAK": 1298.0, "HSE06": 1315.0}, {"note": "Its form relaxes to another structure in HSE06, and ionises."}, {"note": "Its form relaxes to another structure in HSE06, and ionises.", "r²SCAN": 363.0, "LAK": 341.0, "HSE06": 505.0}, {"note": "Its form relaxes to another structure in HSE06, and ionises.", "r²SCAN": 824.0, "LAK": 817.0, "HSE06": 899.0}, {"note": "Its form relaxes to another structure in HSE06, and ionises."}, {"note": "Its form relaxes to another structure in HSE06, and ionises.", "r²SCAN": 662.0, "LAK": 627.0, "HSE06": 829.0}, {"note": "Its form relaxes to another structure in HSE06, and ionises."}, {"note": "Its form relaxes to another structure in HSE06, and ionises.", "r²SCAN": 326.0, "LAK": 312.0, "HSE06": 442.0}]}, {"quantity": "⁶⁷Zn's isotropic coupling at the metal with the most spin at charge 0 (with a neutral H atom or a hole on O), in MHz", "methods_and_checks": ["Plane-wave PAW DFT in VASP 6.6.1, with the potentials In_d, Ga_d_GW, Zn, O and H, at 450 eV, in a periodic amorphous cell of about 72 metal atoms, made self-consistent at the one k-point (¼, ¼, ¼). Each run begins with a rough one in PBEsol, which in a charged cell gives a BRMIX warning, as it starts from neutral atoms. Every run is a single point at a structure that r²SCAN relaxed in our DFT code, in a cell that a learned potential had quenched. A defect's structure is a minimum from a search about one site. It needn't be the lowest there, nor its charge the stable one. The cell has one defect for about 100 O, and a uniform background cancels any charge. Its O are matched to the perfect film's by the least movement, which also names any vacant site, and a distance from the defect is from the nearest of that site and its H. r²SCAN and LAK are meta-GGAs, and HSE06 is a screened hybrid. A hyperfine coupling, as ESR or ENDOR sees it, is between the cell's one unpaired electron and a nucleus, with the atoms at rest, scalar relativity and no spin–orbit coupling. It has an isotropic (Fermi contact) part and a dipolar one, and its principal values include both. The core's polarisation is included for O, and left out for the metals. The nuclear g-factors are 5.586 for ¹H, −0.758 for ¹⁷O, 1.231 for ¹¹⁵In, 1.344 for ⁶⁹Ga and 0.350 for ⁶⁷Zn, from PySCF's table. An atom's spin is that within its own sphere, so the atoms' spins add up to less than one, and H's small sphere holds only about 37% of a neutral H atom's. The spread is the share of the atoms over which the spin lies, by the participation ratio of their spins' sizes. The pattern's standard deviation is that in field of all the ESR lines together, resolved splittings included, from the couplings of all the cell's In, Ga and H, taken as those isotopes, over all directions, at a g of 2 and in a much greater field. It isn't one line's width, and where one nucleus gives most of it, ESR may see separate lines. In, Ga and Zn count as bonded to O within 2.65, 2.35 and 2.5 Å, and to H within 2.45, 2.2 and 2.25, and H to O within 1.3. Such a form is almost never the stable one, and many sites have none. Of about 2,100, 99% lay over the mean of the two neighbouring charges in HSE06, and a neutral H atom by 1.7 to 3.2 eV. In eight small radicals in r²SCAN, each element's largest principal values were on average within 3% of those of PySCF with all electrons. In another, whose spin lies in a p orbital of O, r²SCAN's isotropic part there was 50% too large, and HSE06's 4%. At a Zn with spin in its d shell, the core's term that is left out can exceed the isotropic coupling. In six defects' cells in r²SCAN, four k-points moved the largest isotropic coupling by at most 3%, though in three the gap closed, so a larger cell, which wasn't tried, might not hold the electron so. LAK's and HSE06's values are at r²SCAN's structure, and would differ at their own. No second code has repeated a film. Against the largest principal values at ten nuclei, of interstitial Zn in ZnSe, H in CaF₂, muonium in MgO and the radicals ZnH, GaO and InO, HSE06's median miss was 5%, with eight within 30%, which passes our bars of 15% and three quarters. r²SCAN's was 5%, and LAK's 6%. But the only Ga and In among them, in GaO and InO, were 46 and 68% too small in HSE06, 30 and 44% in r²SCAN, and 10 and 12% in LAK. We found no measured coupling of a vacancy, or in a film."], "members": [{"member": "cell 1, site 120, Zn 51 (4 O and 1 H)", "note": "Its form relaxes to another structure in HSE06, and ionises.", "LAK": -45.0, "HSE06": -42.0}, {"note": "Its form relaxes to another structure in HSE06, and ionises."}, {"member": "cell 2, site 148, Zn 69 (4 O and 1 H)", "note": "Its form relaxes to another structure in HSE06, and ionises.", "r²SCAN": -53.0, "LAK": -48.0, "HSE06": -72.0}, {"member": "cell 4, site 103, Zn 68 (4 O and 1 H)", "note": "Its form relaxes to another structure in HSE06, and ionises.", "r²SCAN": -16.0, "LAK": -17.0, "HSE06": -20.0}, {"member": "cell 5, site 79, Zn 62 (4 O and 1 H)", "note": "Its form relaxes to another structure in HSE06, and ionises.", "r²SCAN": -2.0, "LAK": -4.0, "HSE06": -2.0}, {"member": "cell 6, site 90, Zn 57 (5 O and 1 H)", "note": "Its form relaxes to another structure in HSE06, and ionises.", "r²SCAN": -35.0, "LAK": -33.0, "HSE06": -39.0}, {"note": "Its form relaxes to another structure in HSE06, and ionises."}, {"member": "cell 7, site 76, Zn 68 (4 O and 1 H)", "note": "Its form relaxes to another structure in HSE06, and ionises.", "r²SCAN": -68.0, "LAK": -63.0, "HSE06": -94.0}]}]}